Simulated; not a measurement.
{"formula": "LaNi12B6", "space_group": "Cmc2_1", "property": "relaxed structure and ground state", "method": {"name": "revPBE+D3", "program": "dft", "in_general": "The crystal is relaxed with density functional theory in a plane-wave PAW code, using revPBE+D3, with spin. That is revPBE, a GGA functional, with the D3(BJ) correction for dispersion forces. DFT starts from a learned potential's guess (PET-MAD or PET-OMat) where that lies near the starting structure, and from the starting structure too where the guess goes far. A few collinear magnetic orders are tried wherever a moment survives, and the relaxation keeps the starting symmetry unless such an order lowers it. All this is at 0 K, for perfectly ordered crystals, without zero-point energy, spin–orbit coupling or a Hubbard U."}, "structure": {"cell": {"a": 9.483, "b": 7.309, "c": 10.913}, "sites": [["La", "4a", 0, 0.1681, -0.0007], ["Ni", "4a", 0, 0.2184, 0.4002], ["Ni", "4a", 0, 0.4343, 0.5814], ["Ni", "8b", 0.1325, 0.0112, 0.2456], ["Ni", "8b", 0.1316, 0.3278, 0.7644], ["Ni", "8b", 0.1316, 0.3405, 0.223], ["Ni", "8b", 0.1824, 0.1875, 0.5623], ["Ni", "8b", 0.1923, 0.4645, 0.4316], ["B", "4a", 0, 0.1649, 0.6634], ["B", "4a", 0, 0.485, 0.3411], ["B", "8b", 0.2069, 0.1935, 0.3774], ["B", "8b", 0.2155, 0.46, 0.614]], "relaxed_in": "revPBE+D3", "starting_structure": "a measured one from the Crystallography Open Database", "before_relaxation": {"space_group": "Cmc2_1", "cell": {"a": 9.598, "b": 7.414, "c": 11.075}, "sites": [["La", "4a", 0, 0.1672, 0], ["Ni", "4a", 0, 0.2219, 0.3993], ["Ni", "4a", 0, 0.4324, 0.5837], ["Ni", "8b", 0.1322, 0.0126, 0.2455], ["Ni", "8b", 0.1316, 0.3267, 0.7647], ["Ni", "8b", 0.133, 0.3425, 0.225], ["Ni", "8b", 0.182, 0.1872, 0.5621], ["Ni", "8b", 0.1919, 0.4661, 0.4317], ["B", "4a", 0, 0.167, 0.667], ["B", "4a", 0, 0.486, 0.34], ["B", "8b", 0.205, 0.197, 0.376], ["B", "8b", 0.216, 0.457, 0.614]]}}, "values": {"volume_Å3_per_atom": 9.95, "density_g_per_cm3": 7.98, "formation_energy_eV_per_atom": -0.414, "band_gap_eV": 0.0, "magnetic_order": "none"}, "measured": ["Measured at an unlisted temperature: a = 9.598 Å, b = 7.414 Å and c = 11.075 Å (Izvestiya Akademii Nauk SSSR, Neorganicheskie Materialy 26, 2220, 1990; COD 1511616). The relaxed volume is 4.0% smaller. In the measured cell, the relaxed fractional coordinates put every atom within 0.04 Å of its measured place."], "notes_on_the_results": {"notes": ["Relaxed LaNi₁₂B₆: space group Cmc2_1, 38 atoms in the primitive cell, 9.95 Å³ per atom, 7.98 g/cm³", "Neighbours: La has 18 Ni at 3.02 to 3.33 Å and 6 B at 3.02 to 3.24 Å [4 more B at 3.55 to 3.62 Å]. Ni1 has 3 B (2 at 1.99 and 1 at 2.05 Å), 9 Ni at 2.47 to 2.59 Å and 1 La at 3.02 Å. Ni2 has 5 B (3 at 2.08 to 2.16 and 2 at 2.65 to 2.89 Å), 9 Ni at 2.46 to 2.58 Å and 1 La at 3.04 Å [2 more B at 3.45 Å]. Ni3 has 3 B (1 at 2.01, 1 at 2.05 and 1 at 2.08 Å), 8 Ni at 2.42 to 2.65 Å and 2 La at 3.18 and 3.31 Å. Ni4 has 4 B at 1.97 to 2.06 Å, 8 Ni at 2.44 to 2.60 Å and 1 La at 3.08 Å. Ni5 has 3 B (1 at 2.04, 1 at 2.08 and 1 at 2.12 Å), 9 Ni at 2.42 to 2.60 Å and 1 La at 3.02 Å. Ni6 and Ni7 have 4 B at 2.00 to 2.09 Å, 7 Ni at 2.44 to 2.65 Å and 2 La at 3.16 to 3.33 Å [more Ni from 3.27 Å]. B1, B3 and B4 have 7 Ni at 1.97 to 2.16 Å and 1 La at 3.02 to 3.24 Å. B2 has 9 Ni (7 at 2.03 to 2.08 and 2 at 2.65 to 2.89 Å) and 1 La at 3.07 Å.", "Formation energy: −0.414 eV per atom, from double hcp La (space group P6_3/mmc), ferromagnetic fcc Ni (space group Fm-3m) and α-rhombohedral B (space group R-3m).", "Magnetism: no moments. No lower state came from starting with parallel or opposed spins.", "Band gap (revPBE+D3): none, so it is a metal. The density of states at the Fermi level, averaged over about 0.1 eV, is 0.46 per eV per atom."]}, "run_times": {"this_calculation": ["The learned potential PET-OMat, first guess at the structure, which DFT may not use (38 atoms): 15 s on 4 vCPUs (AMD EPYC).", "revPBE+D3 single point, 2 runs (38 atoms): 39 s (96 k-points, light settings) and 59 s (32 k-points, spin-polarised) on 4 vCPUs (AMD EPYC).", "revPBE+D3 single point, 14 runs: from 24 s to 92 s (both of those: 38 atoms, 96 k-points, spin-polarised, light settings) on 16 vCPUs, summing to 11 min.", "revPBE+D3 relaxation (38 atoms, 108 k-points, 5 steps): 54 s on 16 vCPUs (Intel Xeon).", "revPBE+D3 single point with band energies (38 atoms, 144 k-points, bands at 129 k-points): 62 s on 16 vCPUs (AMD EPYC).", "s-dftd3, D3 dispersion energies at several volumes (38 atoms): 1 s on 4 vCPUs (AMD EPYC).", "Together these used 3.6 vCPU-hours."]}}